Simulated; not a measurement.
{"material": "amorphous SiO₂/largely crystalline HfO₂ with an oxide layer of 75% Ge and 25% Pa", "family": "dipole layers between amorphous silica and largely crystalline hafnia", "design": {"dopant": "Pa", "codopant": "Ge", "share": 75}, "added_cations_1e14_per_cm2": {"Ge": 5.44, "Pa": 1.81}, "method": "Learned potentials made this structure. NEP89 quenched the two films, and PET-MAD relaxed them, and then, with every mass set to 25 u, melted the middle of the stack at 5000 K, held it at 3200 K for 4.5 ps, cooled it to 1400 K in 9 ps and then to 100 K, and relaxed it. r²SCAN at 500 eV (PAW, Γ point, dipole correction) then relaxed it for up to 12 steps, towards 0.12 eV/Å. Atoms tagged 0 stayed where the potentials put them, and those tagged 2 moved as one body. The undoped stacks' and crystalline oxides' values were calculated beforehand in the DFT code, with the same PAW files. A threshold shift is the vacuum step of a blank, which is the same stack with a layer of HfO₂, less this stack's.", "check_against_measurements": "This method missed its check: for six elements, differences between mean shifts were 0.32 V off, where 0.25 was allowed and predicting no change gives 0.44. That supports a large change's direction, and not its size. The other quantities are unchecked. No measured shift was compared for Ge. No measured shift was compared for Pa.", "limits": "There is no silicon channel, gate metal or fixed charge, and the layer was put at the interface by hand. The potentials have no explicit long-range electrostatics. PET-MAD's energies favour large dipoles more than r²SCAN's do, so it probably exaggerates differences between layers. The slab's free faces can set its gap. The melt's height is fixed by an assumed volume for each oxide, which the added thickness mostly repeats.", "note": "This is one small glass. Its step scatters from glass to glass by 0.6 to 1.2 V, depending on the layer, so only the mean of many is a prediction. A state's shares are as the DFT code divides it among the atoms, and another division would give other shares.", "zero_of_the_shifts": "The blank only adds HfO₂ to HfO₂, which should shift nothing, yet its vacuum step lies 0.26 ± 0.05 V from that of the stack with no layer, for an unknown cause. So the zero of these shifts is unsure by about that much, and those from the blank were mostly more negative than the measured ones. This layer's mean shift is negative from the blank and positive from the stack with no layer, so the calculation doesn't show which way it moves a threshold.", "threshold_shift_of_all_cells_V": {"mean": -0.126, "standard_error": 0.066, "cells": 125, "mean_from_the_stack_with_no_layer": 0.135}, "r2SCAN": {"vacuum_step_hafnia_less_silica_eV": -0.921, "slab_gap_eV": 2.869, "highest_filled_state_shares": {"O": 0.95, "Si": 0.0, "Hf": 0.05, "Pa": 0.0, "Ge": 0.0}, "lowest_empty_state_shares": {"O": 0.09, "Si": 0.0, "Hf": 0.0, "Pa": 0.91, "Ge": 0.0}, "threshold_shift_V": -0.704, "largest_force_left_eV_per_angstrom": 0.089, "dopants": {"Ge": {"effective_coordination_number": 3.98, "oxygen_bond_angstrom": 1.755, "share_of_its_oxygens_on_Si": 0.48, "share_of_its_oxygens_on_Hf": 0.43}, "Pa": {"effective_coordination_number": 4.57, "oxygen_bond_angstrom": 2.114, "share_of_its_oxygens_on_Si": 0.18, "share_of_its_oxygens_on_Hf": 0.64}}, "Si_O_Si_bridges": 40, "oxygens_on_one_Si": 16, "O_O_bonds": 0}, "structure_from_the_learned_potentials": {"cell_angstrom": [10.5, 10.5, 29.0], "elements": "O Si O O O O O O O O O O O Si Si Si O O Si Si O O O O Si Si O Si Si O Si O Si O O O O Si O Si Si O O O Si O O O O O Si O O O O O O O Si O Si O Si O O Si Si Si Si O O O O Hf O O O Hf O O O Hf O O Hf O O Hf Hf O O Hf O O O O Hf O O O O Hf Hf O Hf O Hf Hf O Hf O O O Hf O O Hf O O Hf O O O Hf Hf O Hf O O O O Hf Hf O O Hf O O O O O Hf O O O O Pa O O Ge O Ge Pa O Ge O O Ge O O Ge O O O O O O Ge O", "tags": "1001100011101111001100100000111001101100011111010110100111100001110011001211212221112211222111111221212222212112122211212211211122122112211122211111111111111111111111111", "positions_angstrom": [[8.592, 9.246, 13.644], [8.002, 7.991, 5.906], [7.133, 3.147, 7.276], [8.05, 6.622, 9.463], [1.322, 4.87, 10.632], [8.863, 3.274, 5.369], [6.727, 7.056, 5.519], [1.797, 2.548, 8.356], [9.921, 5.517, 12.596], [5.902, 9.409, 17.185], [3.231, 6.422, 10.557], [3.029, 1.208, 6.442], [10.186, 10.057, 11.752], [3.386, 6.316, 13.328], [9.32, 5.679, 14.102], [3.666, 1.064, 15.488], [7.755, 9.486, 5.244], [6.931, 1.698, 5.02], [3.908, 2.29, 10.782], [4.498, 7.312, 10.915], [6.109, 5.636, 7.652], [7.339, 0.576, 7.38], [9.869, 3.275, 10.005], [2.779, 5.827, 8.257], [5.842, 5.8, 6.065], [6.678, 1.872, 8.147], [9.803, 2.257, 7.824], [6.895, 0.259, 5.821], [3.403, 9.841, 9.536], [9.847, 7.121, 14.795], [0.96, 5.142, 12.221], [10.271, 7.116, 8.037], [10.006, 3.238, 6.506], [1.818, 9.375, 9.839], [5.464, 2.247, 11.199], [5.298, 10.439, 5.824], [7.215, 4.355, 9.668], [8.241, 3.225, 10.201], [10.113, 4.796, 6.952], [2.876, 5.554, 6.658], [8.895, 7.682, 8.695], [7.504, 1.912, 9.537], [8.066, 3.204, 11.802], [3.527, 0.907, 9.993], [9.002, 0.06, 12.77], [2.609, 0.03, 14.836], [8.03, 8.326, 7.49], [3.6, 3.735, 9.999], [1.516, 6.285, 6.072], [1.116, 5.306, 17.787], [0.242, 9.827, 10.223], [4.183, 9.732, 7.989], [7.529, 0.579, 12.237], [0.881, 2.665, 5.857], [4.234, 6.1, 5.934], [9.576, 8.869, 9.614], [7.606, 3.265, 16.2], [4.33, 8.84, 10.421], [2.723, 5.128, 9.778], [3.01, 3.944, 6.464], [10.464, 6.344, 6.613], [6.355, 4.455, 5.249], [4.367, 0.51, 7.027], [1.258, 3.853, 13.201], [0.289, 0.837, 9.683], [6.7, 5.779, 9.176], [2.219, 2.569, 6.776], [7.271, 3.165, 5.664], [0.29, 2.28, 9.059], [5.697, 6.538, 10.173], [9.401, 7.14, 5.607], [5.075, 1.674, 7.93], [3.388, 8.395, 17.085], [9.173, 10.097, 23.552], [3.276, 9.764, 19.605], [1.098, 10.456, 18.076], [5.673, 8.633, 22.159], [8.973, 5.693, 19.956], [2.173, 0.856, 21.972], [2.174, 3.382, 22.161], [7.424, 0.89, 23.928], [7.354, 8.34, 18.467], [7.272, 4.655, 19.896], [9.24, 7.111, 18.529], [7.422, 7.515, 22.449], [3.921, 6.141, 23.92], [3.748, 4.486, 20.406], [0.366, 3.447, 18.482], [2.173, 10.098, 23.554], [3.924, 8.949, 23.98], [9.171, 0.851, 21.969], [4.929, 0.008, 18.874], [9.194, 2.005, 18.095], [6.094, 6.746, 18.138], [5.383, 3.866, 18.486], [8.19, 8.114, 16.468], [7.37, 3.162, 18.424], [3.923, 0.891, 23.924], [2.173, 8.632, 22.162], [0.75, 7.928, 17.098], [5.674, 6.108, 21.967], [2.202, 5.928, 19.814], [3.923, 2.266, 22.453], [9.173, 3.376, 22.164], [5.673, 4.85, 23.549], [7.42, 3.701, 23.979], [3.922, 7.517, 22.451], [10.138, 6.181, 16.85], [7.422, 8.949, 23.976], [1.911, 9.61, 16.458], [9.086, 4.577, 18.097], [0.424, 3.698, 23.979], [7.435, 7.196, 20.309], [5.674, 10.1, 23.552], [9.175, 8.628, 22.161], [0.42, 6.139, 23.929], [9.195, 0.853, 19.886], [3.901, 7.096, 20.364], [9.176, 6.1, 21.968], [2.008, 0.715, 19.818], [2.167, 6.105, 21.97], [3.924, 3.7, 23.978], [3.879, 4.75, 13.251], [0.141, 8.726, 18.908], [0.422, 7.511, 22.454], [6.384, 9.582, 19.683], [5.418, 5.806, 19.838], [10.439, 9.972, 15.626], [0.424, 8.948, 23.98], [7.422, 6.142, 23.92], [0.668, 2.651, 16.525], [2.173, 4.849, 23.552], [7.422, 2.264, 22.454], [0.744, 7.353, 20.238], [0.381, 4.755, 20.111], [0.423, 2.263, 22.453], [5.673, 3.383, 22.158], [3.277, 2.583, 15.014], [4.124, 1.693, 20.027], [0.304, 2.111, 20.184], [5.676, 0.857, 21.972], [9.173, 4.848, 23.552], [0.421, 0.888, 23.924], [0.386, 10.08, 20.407], [4.501, 7.227, 12.544], [3.539, 0.68, 17.088], [4.495, 6.778, 16.587], [7.718, 5.412, 14.058], [9.591, 1.319, 13.647], [6.356, 0.409, 16.35], [9.89, 4.766, 15.323], [6.778, 2.167, 12.343], [9.59, 1.848, 15.691], [6.238, 2.921, 13.825], [2.903, 3.308, 13.481], [3.07, 2.188, 12.165], [1.864, 6.382, 12.754], [6.77, 4.19, 14.93], [3.603, 5.772, 18.248], [7.96, 0.432, 15.74], [9.17, 8.798, 15.215], [6.213, 1.433, 17.804], [5.225, 0.762, 15.081], [7.606, 2.063, 20.179], [3.283, 6.834, 14.842], [8.888, 9.71, 18.757], [2.308, 2.758, 18.678], [3.913, 3.237, 19.177], [5.505, 5.113, 15.691]]}, "structure_after_r2SCAN": {"cell_angstrom": [10.5, 10.5, 29.0], "elements": "O Si O O O O O O O O O O O Si Si Si O O Si Si O O O O Si Si O Si Si O Si O Si O O O O Si O Si Si O O O Si O O O O O Si O O O O O O O Si O Si O Si O O Si Si Si Si O O O O Hf O O O Hf O O O Hf O O Hf O O Hf Hf O O Hf O O O O Hf O O O O Hf Hf O Hf O Hf Hf O Hf O O O Hf O O Hf O O Hf O O O Hf Hf O Hf O O O O Hf Hf O O Hf O O O O O Hf O O O O Pa O O Ge O Ge Pa O Ge O O Ge O O Ge O O O O O O Ge O", "tags": "1001100011101111001100100000111001101100011111010110100111100001110011001211212221112211222111111221212222212112122211212211211122122112211122211111111111111111111111111", "positions_angstrom": [[8.69, 9.058, 13.62], [8.002, 7.991, 5.906], [7.133, 3.147, 7.276], [8.077, 6.597, 9.452], [1.417, 4.757, 10.644], [8.863, 3.274, 5.369], [6.727, 7.056, 5.519], [1.797, 2.548, 8.356], [10.029, 5.336, 12.595], [5.985, 9.136, 17.18], [3.259, 6.378, 10.548], [3.029, 1.208, 6.442], [10.271, 9.96, 11.755], [3.509, 6.181, 13.311], [9.437, 5.458, 14.105], [3.774, 0.853, 15.45], [7.755, 9.486, 5.244], [6.931, 1.698, 5.02], [3.97, 2.23, 10.759], [4.515, 7.285, 10.898], [6.109, 5.636, 7.652], [7.339, 0.576, 7.38], [9.88, 3.29, 9.995], [2.779, 5.827, 8.257], [5.842, 5.8, 6.065], [6.678, 1.872, 8.147], [9.803, 2.257, 7.824], [6.895, 0.259, 5.821], [3.408, 9.816, 9.519], [9.945, 6.906, 14.778], [1.08, 5.011, 12.238], [10.271, 7.116, 8.037], [10.006, 3.238, 6.506], [1.821, 9.358, 9.781], [5.524, 2.123, 11.181], [5.298, 10.439, 5.824], [7.219, 4.346, 9.694], [8.254, 3.212, 10.202], [10.113, 4.796, 6.952], [2.876, 5.554, 6.658], [8.895, 7.682, 8.695], [7.529, 1.904, 9.52], [8.095, 3.106, 11.8], [3.533, 0.878, 9.956], [9.07, -0.097, 12.774], [2.703, -0.162, 14.799], [8.03, 8.326, 7.49], [3.695, 3.69, 9.977], [1.516, 6.285, 6.072], [1.237, 5.024, 17.776], [0.263, 9.808, 10.202], [4.183, 9.732, 7.989], [7.612, 0.433, 12.208], [0.881, 2.665, 5.857], [4.234, 6.1, 5.934], [9.571, 8.88, 9.594], [7.721, 3.015, 16.189], [4.316, 8.816, 10.426], [2.785, 5.073, 9.767], [3.01, 3.944, 6.464], [10.464, 6.344, 6.613], [6.355, 4.455, 5.249], [4.367, 0.51, 7.027], [1.406, 3.737, 13.22], [0.283, 0.839, 9.707], [6.72, 5.766, 9.168], [2.219, 2.569, 6.776], [7.271, 3.165, 5.664], [0.29, 2.277, 9.062], [5.716, 6.545, 10.136], [9.401, 7.14, 5.607], [5.075, 1.674, 7.93], [3.47, 8.174, 17.062], [9.279, 9.806, 23.537], [3.418, 9.514, 19.594], [1.248, 10.182, 18.07], [5.779, 8.343, 22.144], [9.097, 5.434, 19.937], [2.279, 0.566, 21.957], [2.28, 3.091, 22.145], [7.53, 0.6, 23.913], [7.483, 8.081, 18.454], [7.394, 4.388, 19.89], [9.368, 6.854, 18.502], [7.528, 7.224, 22.433], [4.028, 5.851, 23.905], [3.835, 4.218, 20.368], [0.477, 3.167, 18.484], [2.28, 9.808, 23.538], [4.03, 8.658, 23.965], [9.277, 0.56, 21.954], [5.07, -0.235, 18.894], [9.3, 1.737, 18.09], [6.193, 6.503, 18.145], [5.494, 3.607, 18.481], [8.276, 7.874, 16.443], [7.475, 2.905, 18.433], [4.03, 0.6, 23.908], [2.28, 8.341, 22.146], [0.864, 7.682, 17.059], [5.78, 5.817, 21.952], [2.314, 5.664, 19.8], [4.029, 1.976, 22.438], [9.279, 3.086, 22.149], [5.78, 4.56, 23.534], [7.526, 3.41, 23.964], [4.028, 7.227, 22.435], [10.287, 5.925, 16.838], [7.528, 8.658, 23.96], [2.011, 9.386, 16.418], [9.205, 4.312, 18.09], [0.531, 3.407, 23.964], [7.561, 6.924, 20.283], [5.78, 9.809, 23.537], [9.281, 8.337, 22.146], [0.527, 5.848, 23.914], [9.3, 0.573, 19.879], [4.015, 6.82, 20.356], [9.283, 5.81, 21.953], [2.13, 0.443, 19.818], [2.274, 5.815, 21.955], [4.03, 3.41, 23.963], [4.016, 4.621, 13.198], [0.265, 8.466, 18.885], [0.529, 7.221, 22.439], [6.532, 9.332, 19.672], [5.533, 5.535, 19.835], [10.523, 9.746, 15.621], [0.53, 8.657, 23.965], [7.529, 5.851, 23.905], [0.749, 2.365, 16.515], [2.279, 4.559, 23.537], [7.528, 1.973, 22.439], [0.85, 7.078, 20.213], [0.496, 4.476, 20.096], [0.53, 1.972, 22.438], [5.779, 3.092, 22.143], [3.442, 2.396, 14.981], [4.234, 1.45, 20.04], [0.41, 1.83, 20.169], [5.782, 0.566, 21.956], [9.28, 4.558, 23.537], [0.527, 0.598, 23.909], [0.5, 9.804, 20.382], [4.57, 7.146, 12.519], [3.663, 0.463, 17.047], [4.618, 6.571, 16.607], [7.838, 5.176, 14.074], [9.629, 1.145, 13.685], [6.424, 0.141, 16.337], [10.018, 4.53, 15.31], [6.844, 2.013, 12.317], [9.644, 1.587, 15.742], [6.324, 2.705, 13.836], [3.045, 3.179, 13.48], [3.144, 2.09, 12.139], [1.972, 6.255, 12.784], [6.878, 3.963, 14.939], [3.728, 5.56, 18.217], [8.049, 0.144, 15.775], [9.254, 8.574, 15.196], [6.314, 1.185, 17.778], [5.327, 0.492, 15.041], [7.709, 1.784, 20.16], [3.458, 6.662, 14.84], [9.016, 9.444, 18.73], [2.416, 2.476, 18.658], [4.018, 2.967, 19.148], [5.64, 4.922, 15.686]]}, "run_times": ["melt and quench of 2 cells with the learned potential PET-MAD, 64 runs (169 atoms): 3,075 to 6,263 s each on 4 vCPUs (AMD EPYC, Intel Xeon).", "r²SCAN relaxation, 128 runs (169 atoms): 196 to 2,552 s each on 16 vCPUs (AMD EPYC, Intel Xeon).", "HSE06 single point, 4 runs (169 atoms): 433 to 587 s each on 16 vCPUs (AMD EPYC)."]}